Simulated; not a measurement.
{"molecule": "H2S2", "what": "The cross section and rate for the ionisation of disulfane by electrons, with its polarisability, in the gas", "formula": "H2S2", "smiles": "SS", "about": "Each species is calculated as one molecule in vacuum, in its lowest form found. Molecules are chosen to fill series, and some have never been made.", "series": ["The ions of sulfides and their oxides, in the gas"], "method": {"structure": "The lowest form found of the neutral, a singlet, from starts that the learned potential OrbMol-v2 proposed. It was relaxed in ωB97X-D3(BJ), in PySCF.", "cross_section": "The binary-encounter-Bethe (BEB) model of Kim and Rudd (Phys. Rev. A 50, 3954), a formula with no fitted constant, on the binding and kinetic energies of Hartree–Fock orbitals from PySCF 2.15.1. Those are in def2-TZVP. The level with the largest share (95%) of the orbital that ωB97X-D3(BJ)'s ion lacks is moved to ωB97M-V's vertical ionisation energy, as is any that lies above that, and the others keep Hartree–Fock's energies, which are often too deep. The rates depend strongly on those levels, so they're rougher than the peak. It's the total over all the ions that a collision gives, but leaves out excitation followed by autoionisation. Orbitals of like energies are listed together. Atoms beyond Ne have that basis uncontracted, and SBKJC core potentials, after Huo and Kim (Chem. Phys. Lett. 319, 576). Ionisation from those cores is left out.", "on_G₀W₀'s_levels": "The same sum, on ωB97X-D3(BJ)'s orbitals in that basis, with their binding energies from PySCF's G₀W₀ (density-fitted, by analytic continuation), and with no level moved. Each estimates a band of the photoelectron spectrum, without spin–orbit coupling, though beyond about 20 eV a real band often breaks up into satellites. Levels that DFT puts deeper than 40 eV only keep DFT's energies, and are marked so. A level's make-up is Löwdin's, in the free atoms' orbitals.", "dipole_and_polarisability": "ωB97M-V without its VV10 term, in PySCF, with all electrons in x2c-TZVPPall and diffuse functions. The polarisability is the electronic part alone, from the dipole in small static fields."}, "checks_against_measurements": ["On 13 measured peak cross sections of main-group molecules (etchants, CO2 and halides of Si, Ga, Ge and Sn), BEB on Hartree–Fock's levels is off by a mean of 1.54 Å² (20.6%), and it misses the limits that were set beforehand (20% in values, 50% in their differences, and 85% of those with the right sign). Its mean signed error is -9.8%, and its largest is 3.71 Å². Its differences between related molecules are 38% off, and 10 of the 11 that are clearly not zero have the right sign. On those 13, BEB on G₀W₀'s levels is off by 22.7%, and misses the limits too. On 7 more (alcohols, oxides of nitrogen and C2H2), which are too few to judge, the two are off by 12.5% and 20.6%, or 16.1% and 19.5% with a rough value for SiMe4.", "The rates, and the cross sections away from the peak, aren't checked.", "On 240 measured photoelectron bands up to 20 eV, of 50 small closed-shell molecules with no metal (matched in order), G₀W₀ is off by a mean of 0.24 eV (1.6%) and at most 1.0 eV, which passes the limit of 3% that was set beforehand. On 58 measured first bands of closed shells, many with heavy atoms, G₀W₀ is off by a mean of 0.15 eV (1.3%) and at most 0.5 eV, which passes the limit of 3% that was set beforehand. Radicals' aren't checked.", "On 16 measured polarisabilities (of hydrides, halides, three metallocenes and OsO4), ωB97M-V is off by a mean of 0.31 Å³ (3.6%), which passes the limit of 6% that was set beforehand, as do its trends. It had no case like this one, so this counts as unchecked."], "vertical_ionisation_energy_eV": {"ωB97M-V": 10.01, "PBE0-D3(BJ)": 9.92, "r²SCAN-D4": 9.86, "B2GP-PLYP-D3(BJ)": 9.96, "CCSD(T)": 10.07}, "Hartree–Fock_orbitals_[binding_eV,kinetic_eV,electrons]": [[10.4, 19.8, 4, "moved to the ionisation energy"], [13.1, 18.8, 2], [15.0, 17.6, 2], [16.4, 19.1, 2], [24.1, 14.2, 2], [28.9, 10.6, 2]], "BEB_cross_section_Å²": {"12 eV": 0.692, "15 eV": 1.82, "20 eV": 3.83, "30 eV": 6.28, "50 eV": 7.98, "70 eV": 8.07, "100 eV": 7.54, "200 eV": 5.62, "500 eV": 3.14, "1000 eV": 1.86}, "its_peak": {"eV": 62, "Å²": 8.12}, "BEB_rate_coefficient_for_Maxwellian_electrons_m³_per_s": {"kT = 2 eV": {"value": 3.2e-16, "with_the_methods'_highest_and_lowest_ionisation_energies": [3.1e-16, 3.5e-16]}, "kT = 3 eV": {"value": 2.4e-15, "with_the_methods'_highest_and_lowest_ionisation_energies": [2.3e-15, 2.6e-15]}, "kT = 5 eV": {"value": 1.4e-14, "with_the_methods'_highest_and_lowest_ionisation_energies": [1.4e-14, 1.5e-14]}, "kT = 10 eV": {"value": 6.5e-14, "with_the_methods'_highest_and_lowest_ionisation_energies": [6.5e-14, 6.7e-14]}}, "on_G₀W₀'s_levels": {"G₀W₀_levels_[binding_eV,kinetic_eV,electrons,make-up]": [[10.1, 20.1, 4, "92% S 3p"], [12.7, 18.8, 2, "88% S 3p"], [14.3, 17.6, 2, "69% S 3p"], [15.6, 19.2, 2, "67% S 3p, 28% H 1s"], [21.3, 14.4, 2, "65% S 3s, 22% H 1s"], [25.1, 10.7, 2, "77% S 3s"]], "BEB_cross_section_Å²": {"12 eV": 0.629, "15 eV": 1.83, "20 eV": 3.94, "30 eV": 6.61, "50 eV": 8.38, "70 eV": 8.47, "100 eV": 7.89, "200 eV": 5.86, "500 eV": 3.26, "1000 eV": 1.93}, "its_peak": {"eV": 61, "Å²": 8.52}, "BEB_rate_coefficient_for_Maxwellian_electrons_m³_per_s": {"kT = 2 eV": 3.1e-16, "kT = 3 eV": 2.4e-15, "kT = 5 eV": 1.4e-14, "kT = 10 eV": 6.8e-14}, "agreement": "Its first level, at 10.10 eV, is 1% above ωB97M-V's vertical ionisation energy without its spin–orbit shift. Its peak is 5% above that on Hartree–Fock's levels, and its rate at kT = 3 eV is 1% below theirs."}, "in_ωB97M-V": {"dipole_moment_D": 1.1, "mean_polarisability_Å³": 6.62}, "atoms_in_ωB97X-D3(BJ)_Å": "S 0.000 0.000 0.000; S -1.501 -0.085 -1.387; H 0.987 -0.514 -0.750; H -1.966 -1.310 -1.095", "run_times": ["ωB97X-D3(BJ) relaxations of a neutral species, with its vibrations, and its single points in four functionals and with spin–orbit coupling, and its ions at that structure, its Hartree–Fock orbitals and its dipole in small fields, in PySCF (4 atoms): 58 s on 4 vCPUs (AMD EPYC).", "ωB97X-D3(BJ) single points of a neutral and its cation, with the neutral's Hartree–Fock orbitals and G0W0 levels, in PySCF (4 atoms): 15 s on 4 vCPUs (AMD EPYC)."]}